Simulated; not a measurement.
{"formula": "Ti6MnAl2", "space_group": "P-62m", "property": "magnetic ground state among collinear orders", "method": {"name": "r²SCAN", "program": "dft", "known_error": "On metals of V to Ni other than oxides and halides in our tests, it told rightly whether a magnet has a net moment or is an antiferromagnet in 82 of 96, made strong magnets' net moments 14% too large on average, and gave moments to 13 of 22 that have no magnetic order. Its competing phases and elements may have used any of our builds. Put on one zero, their energies agreed within 0.13 meV per atom in nine of ten, but about one magnetic run in fifty ended in another state."}, "notes": ["The moments are spins alone, and a site's is that within a sphere whose radius is about 0.4 of its atom's shortest bond.", "A label such as Ti1 counts that element's sites, in the structure's order.", "Plain r²SCAN's moments in the antiferromagnetic metals that we tested were about right where the measured ones are large, but 1 to 2 μB too high where those are about 2 μB or less. Plain r²SCAN also gives moments, small or large, to many metals that have no magnetic order."], "caution": "Some of these results are doubtful; see the notes after them.", "structure": {"cell": {"a": 7.492, "c": 3.05}, "sites": [["Ti", "3f", 0.3741, 0, 0], ["Ti", "3g", 0.7366, 0, 0.5], ["Mn", "1a", 0, 0, 0], ["Al", "2d", "1/3", "2/3", 0.5]], "relaxed_in": "r²SCAN", "starting_structure": "a calculated one from the Alexandria database"}, "values": {"magnetic_order": "antiferromagnetic", "kind_of_order_is_decided_in_this_method": true, "net_moment_μB_per_formula_unit": 0.0, "site_moments_μB": {"Ti1": [0.75, -0.75, 0.47, -0.47], "Mn": [2.22, -2.22]}, "list_of_orders": [{"order": "the ground state's order (spins opposed in all of the Mn–Mn pairs at 3.05 Å and 2/3 at 7.49 Å)", "energy_meV_per_magnetic_atom": -100}, {"order": "spins opposed in all of the Mn–Mn pairs at 3.05 Å and none at 7.49 Å", "energy_meV_per_magnetic_atom": -27}, {"order": "parallel spins on Mn (1.7 μB on Mn)", "energy_meV_per_magnetic_atom": 0}, {"order": "spins opposed in none of the Mn–Mn pairs at 3.05 Å and 2/3 at 7.49 Å (1.6 μB on Mn)", "energy_meV_per_magnetic_atom": 14.7}]}, "ground_state": {"method": "r²SCAN", "program": "dft", "energy_above_hull_meV_per_atom": 83}, "notes_on_the_results": {"notes": ["By their coarse meshes of k-points, the list's energies can be several meV off.", "Spins are opposed in all of the Mn–Mn pairs at 3.05 Å. The spins form alternating (101) layers, 2.8 Å apart.", "This is the lowest state found from 16 collinear starts. The list's distances and energies, per Mn, are from rougher runs with fewer k-points, on one structure close to the final one. With the two compared states relaxed and with the full k-points, this state lies 58 meV per Mn below the state whose large Mn spins are parallel.", "By our own fit to the orders' energies, the couplings compete. So a non-collinear order, which this search leaves out, is likely to be lower.", "In its magnetic order, a distortion shifts atoms by up to 0.01 Å, which is averaged out in the structure that is given."]}}